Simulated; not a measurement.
{"formula": "BaRh2In", "space_group": "R-3m", "property": "relaxed structure and formation energy", "method": {"name": "r²SCAN", "program": "dft", "known_error": "On alloys and other crystals with few anions or none in our tests, it missed measured formation enthalpies by 0.05 eV per atom and volumes by 1.5% on average. Its competing phases and elements may have used any of our builds. Put on one zero, their energies agreed within 0.13 meV per atom in nine of ten, but about one magnetic run in fifty ended in another state."}, "notes": ["A learned potential took the relaxation's first steps, and DFT finished it. No distortion of lower symmetry was looked for, except any that an order of spins or orbitals brings, so the crystal may be unstable against one.", "In our tests the cohesive energies of 22 transition metals missed by 0.4 eV per atom on average, and a compound carries its elements' errors in proportion.", "The states at the Fermi level are averaged over about 0.1 eV.", "The formation energy is relative to bcc Ba, fcc Rh and tetragonal In.", "Our list of phases has no other structure of this formula, so none was compared."], "structure": {"cell": {"a": 4.649, "c": 16.605}, "sites": [["Ba", "3a", 0, 0, 0], ["Rh", "6c", 0, 0, 0.1778], ["In", "3b", 0, 0, 0.5]], "relaxed_in": "r²SCAN", "before_relaxation": {"source": "a calculated one from the Alexandria database", "space_group": "R-3m", "cell": {"a": 4.676, "c": 16.735}, "sites": [["Ba", "3a", 0, 0, 0], ["Rh", "6c", 0, 0, 0.1825], ["In", "3b", 0, 0, 0.5]]}}, "values": {"formation_energy_eV_per_atom": -0.401, "energy_above_hull_meV_per_atom": 6, "cohesive_energy_eV_per_atom": 4.23, "band_gap_eV": 0.0, "states_at_fermi_level_per_eV_per_atom": 0.89, "unenhanced_sommerfeld_coefficient_mJ_per_K2_per_mol_of_atoms": 2.1, "density_g_per_cm3": 7.34, "volume_Å3_per_atom": 25.9, "magnetic_order": "none", "dimensions_of_bonding": 3, "is_polar": false, "nearest_neighbours_Å": {"Rh–In": 2.69, "Ba–Rh": 2.95}, "neighbours": {"Ba": "8 Rh (2 at 2.95 and 6 at 3.72 Å, the nearest two 180° apart)", "Rh": "3 In at 2.69 Å, 3 Rh at 2.71 Å and 4 Ba (1 at 2.95 and 3 at 3.72 Å)", "In": "6 Rh at 2.69 Å"}, "shortest_distances_of_other_pairs_Å": {"Ba–In": 3.86}, "lowest_mixture_of_other_formulas": [{"formula": "Ba3Rh7In2", "space_group": "R-3m", "share_of_atoms": 0.536, "formation_energy_eV_per_atom": -0.326, "structure_is_from": "Alexandria"}, {"formula": "Ba3Rh4In4", "space_group": "I-43m", "share_of_atoms": 0.295, "formation_energy_eV_per_atom": -0.53, "structure_is_from": "OQMD"}, {"formula": "Ba4Rh9In6", "space_group": "R-3m", "share_of_atoms": 0.17, "formation_energy_eV_per_atom": -0.454, "structure_is_from": "our own calculations"}], "energy_above_that_mixture_meV_per_atom": 6}, "notes_on_the_results": {"notes": ["The hull is built from a list of measured and predicted phases of these elements, in the same method. Most of those were relaxed by a learned potential and then loosely by DFT, which in a few left the potential's cell as it was. Where a further search of such a phase's structure and magnetic order ended lower and lowers the hull, that result counts.", "The relaxed crystal is itself among the listed phases, one from Alexandria.", "No lower state came from starting with parallel or opposed spins."]}, "run_times": {"relaxation_and_ground_state": ["The learned potential PET-MAD, first guess at the structure, which DFT may not use (4 atoms): 17 s on 4 vCPUs (AMD EPYC).", "r²SCAN single point, 11 runs: from 6 s (4 atoms, 108 k-points, spin-polarised) to 20 s (8 atoms, 200 k-points, spin-polarised, light settings) on 4 vCPUs, summing to 1.9 min.", "r²SCAN relaxation (4 atoms, 432 k-points, 6 steps): 9 s on 4 vCPUs (AMD EPYC).", "r²SCAN relaxation (4 atoms, 1,960 k-points, 6 steps): 14 s on 16 vCPUs (Intel Xeon).", "r²SCAN single point with band energies (4 atoms, 500 k-points, bands at 208 k-points): 18 s on 4 vCPUs (Intel Xeon).", "Together these used 14 vCPU-minutes."]}}